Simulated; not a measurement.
{"formula": "RuAl", "space_group": "Pm-3m", "property": "relaxed structure and ground state", "method": {"name": "B3LYP", "program": "dft", "in_general": "The crystal is relaxed with density functional theory in a plane-wave PAW code, using B3LYP, a hybrid functional that was fitted to molecules, with a fifth of exact exchange, with spin. DFT starts from a learned potential's guess (PET-MAD or PET-OMat) where that lies near the starting structure, and from the starting structure too where the guess goes far. A few collinear magnetic orders are tried wherever a moment survives, and the relaxation keeps the starting symmetry unless such an order lowers it. All this is at 0 K, for perfectly ordered crystals, without zero-point energy, spin–orbit coupling, a Hubbard U or long-range dispersion forces. Here r²SCAN relaxes each crystal first and searches its magnetic orders. B3LYP then relaxes it again on a coarser k-mesh, and its energy is corrected to the usual mesh by the change that r²SCAN shows between the two. In HSE06, where we tested it, that leaves an error of about 2 meV per atom in an insulator, and up to 20 in a metal. Where both functionals give a crystal no moments and a gap of over 0.15 eV, and r²SCAN shows that the coarser mesh displaces its structure, that is corrected in the same way."}, "notes": ["B3LYP began from r²SCAN's result, and ran on a coarser k-mesh. Its energy is corrected to the usual mesh by the change that r²SCAN shows between the two, which in a metal leaves it uncertain by 5 to 20 meV per atom."], "values": {"volume_Å3_per_atom": 13.52, "density_g_per_cm3": 7.86, "formation_energy_eV_per_atom": -0.851, "band_gap_eV": 0.0, "magnetic_order": "none"}, "structure": {"cell": {"a": 3.002}, "sites": [["Ru", "1a", 0, 0, 0], ["Al", "1b", 0.5, 0.5, 0.5]], "relaxed_in": "B3LYP", "starting_structure": "a measured one from the Crystallography Open Database", "before_relaxation": {"space_group": "Pm-3m", "cell": {"a": 2.992}, "sites": [["Ru", "1a", 0, 0, 0], ["Al", "1b", 0.5, 0.5, 0.5]]}}, "measured": ["Measured at an unlisted temperature: a = 2.992 Å (Acta Metallurgica 41, 863, 1993; COD 1527371). The relaxed volume is 1.0% larger."], "notes_on_the_results": {"notes": ["Relaxed RuAl: space group Pm-3m, 2 atoms in the primitive cell, 13.52 Å³ per atom, 7.86 g/cm³", "Neighbours: Ru has 8 Al at 2.60 Å and 6 Ru at 3.00 Å. Al has 8 Ru at 2.60 Å and 6 Al at 3.00 Å.", "Formation energy: −0.851 eV per atom, from hcp Ru (space group P6_3/mmc) and fcc Al (space group Fm-3m).", "Magnetism: no moments. No lower state with moments came from a search in r²SCAN, or from a start with high spins in B3LYP.", "r²SCAN had relaxed the crystal to 13.26 Å³ per atom.", "Band gap (B3LYP): none, so it is a metal."]}, "run_times": {"this_calculation": ["r²SCAN single point, 12 runs: from 1 s (2 atoms, 2,048 k-points, light settings) to 11 s (2 atoms, 2,048 k-points, spin-polarised, light settings) on 4 vCPUs, summing to 51 s.", "r²SCAN relaxation, 2 runs (2 atoms): 6 s (3,456 k-points, 4 steps) and 16 s (8,788 k-points, 3 steps) on 4 vCPUs.", "B3LYP single point, 3 runs (2 atoms, 13×13×13 k-mesh): from 64 s to 2.0 min (both of those: spin-polarised) on 16 vCPUs (AMD EPYC), summing to 4.3 min.", "B3LYP relaxation, 2 runs (2 atoms, 13×13×13 k-mesh, 4 steps): 69 s and 3.4 min (spin-polarised) on 16 vCPUs (AMD EPYC).", "Together these used 2.4 vCPU-hours."]}}